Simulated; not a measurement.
{"formula": "NbMnIr2", "space_group": "P4/mmm", "property": "Mössbauer parameters", "of": {"nucleus": "193Ir"}, "method": {"name": "r²SCAN", "program": "dft", "known_error": "These runs use the DFT code's usual PAW data, as the ground state did."}, "notes": ["The hyperfine field rests on the calculated magnetic order, leaves out its orbital and dipolar parts, which can be as large, and isn't given as a value. It has hardly been tested at this nucleus, and may be several times off.", "Spin–orbit coupling is left out, which can move the gradients at and beside Ir. In our tests it moved some heavy elements' by next to nothing, and Bi's in Bi₂Se₃ by over half.", "The gradients are those of the magnetic state, whose order, uneven filling of the orbitals or slight distortion can give a site a gradient or an asymmetry that the structure's symmetry forbids.", "The remaining notes are on the crystal's structure and ground state.", "r²SCAN can give a metal moments that are too large, or that the real one lacks, and can choose the wrong order."], "structure": {"cell": {"a": 4.015, "c": 3.671}, "sites": [["Nb", "1a", 0, 0, 0], ["Mn", "1c", 0.5, 0.5, 0], ["Ir", "2e", 0, 0.5, 0.5]], "relaxed_in": "r²SCAN", "starting_structure": "a calculated one from the Alexandria database"}, "values": {"sites": {"Ir": {"isomer_shift_mm_per_s": 0.94, "quadrupole_splitting_mm_per_s": 1.66, "Vzz_1e21_V_per_m2": 10.8, "asymmetry": 0.05, "Vzz_axis": "along c", "contact_hyperfine_field_T": null}}}, "ground_state": {"method": "r²SCAN", "program": "dft", "energy_above_hull_meV_per_atom": 15, "magnetic_order": "antiferromagnetic"}, "notes_on_the_results": {"notes": ["The parameters are for atoms at rest. Velocities are for the γ ray of 73 keV. The splitting has the sign of eQVzz, for the ground level's tabulated quadrupole moment Q of +751 mb (Stone, IAEA, INDC(NDS)-0833, 2021).", "At Ir the calculation gives a contact hyperfine field of zero.", "By Löwdin's projections in the DFT code, Ir's d orbitals hold 7.99 electrons, and dxy + dx²−y² − (dxz + dyz)/2 − dz² is −0.05, with z along the axis of Vzz. These counts move charge from anions to cations, so they compare only between sites with like neighbours, and to about 0.03 electron. A positive imbalance makes Vzz more positive, but uneven p orbitals, which aren't counted, often outweigh it.", "The isomer shift is against Ir metal, from the density at the nucleus by a straight line that is fitted to the measured shifts of 7 sites. So few sites make the known error itself unsure, and five of them are complex ions, which we calculated in salts of our own choice."]}, "run_times": {"this_property": ["r²SCAN single point with electric field gradients (8 atoms, 3,200 k-points, spin-polarised): 37 s on 16 vCPUs (Intel Xeon).", "r²SCAN single point with electric field gradients on a coarser k-mesh as a check (8 atoms, 1,536 k-points, spin-polarised): 95 s on 4 vCPUs (Intel Xeon).", "r²SCAN single point (8 atoms, 720 k-points, spin-polarised): 78 s on 4 vCPUs (AMD EPYC).", "Together these used 21 vCPU-minutes."]}}